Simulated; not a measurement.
{"formula": "RuB", "space_group": "P-6m2", "property": "relaxed structure and formation energy", "method": {"name": "r²SCAN", "program": "our DFT code", "known_error": "On alloys and other crystals with few anions or none in our tests, it missed measured formation enthalpies by 0.05 eV per atom and volumes by 1.5% on average. Its competing phases and elements may have used one too. Put on one zero, their energies agreed within 0.13 meV per atom in nine of ten, but about one magnetic run in fifty ended in another state."}, "notes": ["A learned potential took the relaxation's first steps, and DFT finished it. No distortion of lower symmetry was looked for, except any that an order of spins or orbitals brings, so the crystal may be unstable against one.", "The hull is built from a list of measured and predicted phases of these elements, in the same method. Most of those were relaxed by a learned potential and then loosely by DFT, which in a few left the potential's cell as it was.", "In our tests the cohesive energies of 22 transition metals missed by 0.4 eV per atom on average, and a compound carries its elements' errors in proportion.", "The states at the Fermi level are averaged over about 0.1 eV.", "The formation energy is relative to hcp Ru and α-rhombohedral B."], "structure": {"cell": {"a": 2.857, "c": 2.845}, "sites": [["Ru", "1a", 0, 0, 0], ["B", "1d", "1/3", "2/3", 0.5]], "relaxed_in": "r²SCAN", "before_relaxation": {"source": "a calculated one from the Materials Cloud three-dimensional crystals database, as copied in the data set Massive Atomic Diversity", "space_group": "P-6m2", "cell": {"a": 2.839, "c": 2.838}, "sites": [["Ru", "1a", 0, 0, 0], ["B", "1d", "1/3", "2/3", 0.5]]}}, "values": {"formation_energy_eV_per_atom": -0.356, "energy_above_hull_meV_per_atom": 0, "cohesive_energy_eV_per_atom": 6.6, "band_gap_eV": 0.0, "states_at_fermi_level_per_eV_per_atom": 0.25, "unenhanced_sommerfeld_coefficient_mJ_per_K2_per_mol_of_atoms": 0.59, "density_g_per_cm3": 9.24, "volume_Å3_per_atom": 10.05, "magnetic_order": "none", "dimensions_of_bonding": 3, "is_polar": false, "nearest_neighbours_Å": {"Ru–B": 2.18}, "neighbours": {"Ru": "6 B at 2.18 Å and 8 Ru (2 at 2.84 and 6 at 2.86 Å) [RuB₆ trigonal prism]", "B": "6 Ru at 2.18 Å"}, "lowest_mixture_of_other_formulas": [{"formula": "Ru2B3", "space_group": "P6_3/mmc", "share_of_atoms": 0.833, "formation_energy_eV_per_atom": -0.357, "structure_is_from": "the Materials Project"}, {"formula": "Ru", "share_of_atoms": 0.167}], "energy_above_that_mixture_meV_per_atom": -58}, "repeats": [{"of": "relaxation and ground state", "report": ["VASP relaxed RuB again in r²SCAN, from our DFT code's structure but with its own starting spins, with VASP's own PAW files and energies of the elements. Our DFT code's values are in brackets.", "It has space group P-6m2, with a = 2.858 Å (2.857 Å), c = 2.845 Å (2.845 Å).", "Formation energy: −0.355 eV per atom (−0.356).", "Volume: 10.06 Å³ per atom (10.05).", "Gap: 0.00 eV (0.00)."], "run_times": {"this_calculation": ["The learned potential PET-OMat, finite-difference Hessian to precondition DFT's relaxation, 2 runs (2 atoms): 7 to 8 s each on 4 vCPUs (AMD EPYC)."]}}], "notes_on_the_results": {"notes": ["Learned potentials relaxed some other structures of this formula and put them higher, and DFT didn't calculate them. The nearest are in space groups Cmcm and Pnma, and are estimated to lie about 105 and 145 meV per atom higher.", "The relaxed crystal is itself among the listed phases, one built by analogy with a form of OsB.", "No lower state came from starting with parallel spins."]}, "run_times": {"relaxation_and_ground_state": ["Our DFT code, r²SCAN single point, 4 runs (2 atoms): from 5 s (8×8×8 k-mesh, spin-polarised) to 6 s (15×15×15 k-mesh, spin-polarised, light settings) on 4 vCPUs (AMD EPYC), summing to 22 s.", "Our DFT code, r²SCAN relaxation, 2 runs (2 atoms): 8 s (5,508 k-points, 6 steps) and 10 s (23×23×23 k-mesh, 4 steps) on 4 vCPUs (AMD EPYC).", "Our DFT code, r²SCAN single point with band energies (2 atoms, 14×14×14 k-mesh, bands at 696 k-points): 6 s on 4 vCPUs (AMD EPYC).", "Together these used 3.1 vCPU-minutes."]}}